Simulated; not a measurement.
{"formula": "LiNiPaSe3", "space_group": "P2_1/m", "property": "relaxed structure and formation energy", "method": {"name": "r²SCAN", "program": "dft", "known_error": "On compounds of Pa to Cm in our tests, with or without rVV10, it missed over 50 measured formation enthalpies by 0.07 to 0.08 eV per atom and 147 volumes by 2.2% on average. Its competing phases and elements may have used any of our builds. Put on one zero, their energies agreed within 0.13 meV per atom in nine of ten, but about one magnetic run in fifty ended in another state."}, "notes": ["A learned potential took the relaxation's first steps, and DFT finished it. No distortion of lower symmetry was looked for, except any that an order of spins or orbitals brings, so the crystal may be unstable against one.", "The values with spin–orbit coupling rest on a further run, with no atom moved. All the others leave it out. With Pa to Cm we haven't tested the coupling's effect on the formation energy against measurement, and it can differ much between functionals and between programs.", "The hull is built from a list of measured and predicted phases of these elements, in the same method. Most of those were relaxed by a learned potential and then loosely by DFT, which in a few left the potential's cell as it was.", "In our tests the cohesive energies of 22 transition metals missed by 0.4 eV per atom on average, and a compound carries its elements' errors in proportion.", "In our tests the cohesive energies of Th to Cm missed by up to 1 eV per atom.", "A label such as Se1 counts that element's sites, in the structure's order.", "Our list of phases has no other structure of this formula, so none was compared.", "Few compounds of Pa have been made, so a missing competing phase is likelier than usual.", "Protactinium has no stable isotope, so this crystal is radioactive.", "With spin–orbit coupling a gap in r²SCAN is usually too narrow, so it needn't be nearer the real one than the gap without."], "caution": "Some of these results are doubtful; see the notes after them.", "structure": {"cell": {"a": 7.532, "b": 3.835, "c": 8.784, "beta": 97.88}, "sites": [["Li", "2e", 0.1479, 0.25, 0.1494], ["Ni", "2e", 0.5718, 0.25, 0.5779], ["Pa", "2e", 0.6719, 0.25, 0.2751], ["Se", "2e", 0.1017, 0.25, 0.841], ["Se", "2e", 0.2483, 0.25, 0.4745], ["Se", "2e", 0.5858, 0.25, 0.8495]], "relaxed_in": "r²SCAN", "before_relaxation": {"source": "a calculated one from the Alexandria database", "space_group": "P2_1/m", "cell": {"a": 7.588, "b": 3.849, "c": 8.735, "beta": 98.21}, "sites": [["Li", "2e", 0.1479, 0.25, 0.1548], ["Ni", "2e", 0.5721, 0.25, 0.5811], ["Pa", "2e", 0.6699, 0.25, 0.2703], ["Se", "2e", 0.1026, 0.25, 0.8422], ["Se", "2e", 0.2486, 0.25, 0.4762], ["Se", "2e", 0.5879, 0.25, 0.8563]]}}, "values": {"formation_energy_eV_per_atom": -1.24, "energy_above_hull_meV_per_atom": 28, "cohesive_energy_eV_per_atom": 4.6, "band_gap_eV": 0.39, "gap_is_direct": false, "least_direct_gap_eV": 0.48, "density_g_per_cm3": 7.05, "volume_Å3_per_atom": 20.95, "magnetic_order": "none", "formation_energy_with_spin_orbit_eV_per_atom": -1.249, "band_gap_with_spin_orbit_eV": 0.27, "least_direct_gap_with_spin_orbit_eV": 0.39, "dimensions_of_bonding": 3, "is_polar": false, "nearest_neighbours_Å": {"Ni–Se": 2.37, "Li–Se": 2.68, "Pa–Se": 2.84}, "neighbours": {"Li": "6 Se at 2.68 to 2.85 Å [LiSe₆ octahedron, angles 85 to 93°]", "Ni": "4 Se (1 at 2.37, 2 at 2.43 and 1 at 2.48 Å), 2 Ni at 2.51 Å and 3 Pa (1 at 2.86 and 2 at 3.06 Å) [NiSe₄ tetrahedron, angles 104 to 118°]", "Pa": "7 Se (6 at 2.84 to 2.92 and 1 at 3.71 Å) and 3 Ni (1 at 2.86 and 2 at 3.06 Å) [1 more Se at 3.84 Å]", "Se1": "3 Li (1 at 2.68 and 2 at 2.70 Å) and 2 Pa at 2.85 Å", "Se2": "3 Ni (2 at 2.43 and 1 at 2.48 Å), 1 Li at 2.85 Å and 2 Pa at 2.92 Å", "Se3": "1 Ni at 2.37 Å, 2 Li at 2.77 Å and 3 Pa (2 at 2.84 and 1 at 3.71 Å)"}, "shortest_distances_of_other_pairs_Å": {"Li–Ni": 3.53, "Li–Li": 3.73, "Pa–Pa": 3.84, "Li–Pa": 3.89}, "lowest_mixture_of_other_formulas": [{"formula": "Li3PaSe4", "space_group": "P2/c", "share_of_atoms": 0.406, "formation_energy_eV_per_atom": -1.523, "structure_is_from": "Alexandria"}, {"formula": "LiPa8Se17", "space_group": "C2/m", "share_of_atoms": 0.377, "formation_energy_eV_per_atom": -1.627, "structure_is_by_analogy": true}, {"formula": "Ni3Se2", "space_group": "R32", "share_of_atoms": 0.127, "formation_energy_eV_per_atom": -0.289, "structure_is_from": "the Materials Project"}, {"formula": "Ni", "share_of_atoms": 0.091}], "energy_above_that_mixture_meV_per_atom": 28}, "notes_on_the_results": {"notes": ["With a gap as narrow as this crystal's, r²SCAN can put the wrong valley lowest, as it does in Ge.", "Through its 6 Se, Li shares edges with 4 Li, 2 Ni and 4 Pa, and corners with 1 Ni and 6 Pa. Through its 4 Se, Ni shares edges with 2 Li, 2 Ni and 3 Pa, and corners with 1 Li, 2 Ni (Ni–Se–Ni 104°) and 3 Pa. Through its 7 Se, Pa shares faces with 2 Pa, edges with 4 Li, 3 Ni and 2 Pa, and corners with 6 Li and 3 Ni.", "The formation energy is relative to bcc Li, ferromagnetic fcc Ni, tetragonal Pa and trigonal Se.", "No lower state came from starting with parallel or opposed spins.", "The band gap is indirect, from Γ to a point near k = (0, 0.38, 0.28). The least direct gap lies at Γ. Here k is in the reciprocal axes of the conventional cell.", "Spin–orbit coupling changes the gap by at most a third, and on average narrows the direct gaps by under a third of the least one, so the bands are taken not to be inverted by it.", "In r²SCAN, a gap as narrow as this crystal's is often half the real one, or less."]}, "run_times": {"relaxation_and_ground_state": ["The learned potential PET-OMat, first guess at the structure, which DFT may not use (12 atoms): 13 s on 4 vCPUs (AMD EPYC).", "r²SCAN single point, 12 runs (12 atoms): from 9 s (60 k-points, light settings) to 35 s (150 k-points) on 4 vCPUs, summing to 4.0 min.", "r²SCAN single point, 4 runs (24 atoms, 30 k-points, spin-polarised, light settings): 12 to 20 s each on 16 vCPUs (AMD EPYC), summing to 68 s.", "r²SCAN relaxation (12 atoms, 80 k-points, 9 steps): 14 s on 16 vCPUs (AMD EPYC).", "r²SCAN single point with band energies (12 atoms, 96 k-points, bands at 158 k-points): 16 s on 16 vCPUs (AMD EPYC).", "r²SCAN single point with band energies (12 atoms, 96 k-points, bands at 29 k-points): 44 s on 4 vCPUs (Intel Xeon).", "r²SCAN+SOC single point with band energies, 2 runs (12 atoms, 60 k-points): 16 s (with a search for the band edges over many further k-points) and 21 s (bands at 13 k-points) on 16 vCPUs (AMD EPYC).", "Together these used 56 vCPU-minutes."]}}